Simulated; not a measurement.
{"material": "amorphous SiO₂/largely crystalline HfO₂ with an oxide layer of 50% Bi and 50% Ca", "family": "dipole layers between amorphous silica and largely crystalline hafnia", "design": {"dopant": "Ca", "codopant": "Bi", "share": 50}, "added_cations_1e14_per_cm2": {"Bi": 3.63, "Ca": 3.63}, "method": "Learned potentials made this structure. NEP89 quenched the two films, and PET-MAD relaxed them, and then, with every mass set to 25 u, melted the middle of the stack at 5000 K, held it at 3200 K for 4.5 ps, cooled it to 1400 K in 9 ps and then to 100 K, and relaxed it. r²SCAN at 500 eV (PAW, Γ point, dipole correction) then relaxed it for up to 12 steps, towards 0.12 eV/Å. Atoms tagged 0 stayed where the potentials put them, and those tagged 2 moved as one body. The undoped stacks' and crystalline oxides' values were calculated beforehand in the DFT code, with the same PAW files. A threshold shift is the vacuum step of a blank, which is the same stack with a layer of HfO₂, less this stack's.", "check_against_measurements": "This method missed its check: for six elements, differences between mean shifts were 0.32 V off, where 0.25 was allowed and predicting no change gives 0.44. That supports a large change's direction, and not its size. The other quantities are unchecked. No measured shift was compared for Bi. No measured shift was compared for Ca.", "limits": "There is no silicon channel, gate metal or fixed charge, and the layer was put at the interface by hand. The potentials have no explicit long-range electrostatics. PET-MAD's energies favour large dipoles more than r²SCAN's do, so it probably exaggerates differences between layers. The slab's free faces can set its gap. The melt's height is fixed by an assumed volume for each oxide, which the added thickness mostly repeats.", "note": "This is one small glass. Its step scatters from glass to glass by 0.6 to 1.2 V, depending on the layer, so only the mean of many is a prediction. A state's shares are as the DFT code divides it among the atoms, and another division would give other shares.", "zero_of_the_shifts": "The blank only adds HfO₂ to HfO₂, which should shift nothing, yet its vacuum step lies 0.26 ± 0.05 V from that of the stack with no layer, for an unknown cause. So the zero of these shifts is unsure by about that much, and those from the blank were mostly more negative than the measured ones.", "threshold_shift_of_all_cells_V": {"mean": -0.897, "standard_error": 0.081, "cells": 127, "mean_from_the_stack_with_no_layer": -0.626}, "r2SCAN": {"vacuum_step_hafnia_less_silica_eV": 0.644, "slab_gap_eV": 2.934, "highest_filled_state_shares": {"O": 0.95, "Si": 0.0, "Hf": 0.05, "Bi": 0.0, "Ca": 0.0}, "lowest_empty_state_shares": {"O": 0.44, "Si": 0.03, "Hf": 0.03, "Bi": 0.49, "Ca": 0.01}, "threshold_shift_V": -1.595, "largest_force_left_eV_per_angstrom": 0.085, "dopants": {"Bi": {"effective_coordination_number": 4.06, "oxygen_bond_angstrom": 2.233, "share_of_its_oxygens_on_Si": 0.53, "share_of_its_oxygens_on_Hf": 0.71}, "Ca": {"effective_coordination_number": 4.23, "oxygen_bond_angstrom": 2.288, "share_of_its_oxygens_on_Si": 0.65, "share_of_its_oxygens_on_Hf": 0.53}}, "Si_O_Si_bridges": 38, "oxygens_on_one_Si": 20, "O_O_bonds": 0}, "structure_from_the_learned_potentials": {"cell_angstrom": [10.5, 10.5, 29.0], "elements": "O O O O Si O O Si O O O Si O O Si O O Si O O O O O O O O O O Si O Si O Si O O Si O Si O O O O Si O Si O O Si O O Si Si Si O O Si O O O O O Si Si O Si Si O Si Si Si O O O O O O O O O O Hf Hf Hf Hf Hf O Hf O O Hf Hf O O O O O O O O Hf O O O Hf Hf O Hf O O Hf Hf O Hf O O Hf O O O O O O Hf O O Hf Hf Hf O O Hf Hf Hf O Hf O O O O O O O O O Bi O Bi Ca O Ca O Bi O O O O O Bi O O Ca Ca", "tags": "010000101011000010001100101101100111011101101010101010001111111000110110212121212221211122121222221122121221111222212111122112112111222211111221111111111111111111", "positions_angstrom": [[1.927, 1.31, 7.591], [1.373, 8.657, 14.133], [3.949, 4.829, 5.82], [0.362, 1.265, 5.47], [1.901, 1.433, 5.958], [4.692, 8.739, 5.336], [7.89, 4.588, 18.324], [2.369, 4.428, 5.95], [0.183, 5.903, 15.453], [0.579, 6.617, 7.394], [2.737, 6.706, 15.755], [6.036, 6.869, 10.299], [9.398, 4.539, 7.171], [5.057, 4.369, 8.02], [8.849, 8.543, 6.015], [2.846, 0.21, 5.444], [9.852, 7.779, 10.021], [0.757, 1.27, 8.707], [10.086, 7.746, 5.294], [2.122, 8.178, 5.815], [9.611, 0.237, 20.19], [8.083, 8.587, 12.293], [7.41, 8.107, 5.383], [7.438, 3.297, 8.396], [5.684, 2.624, 10.088], [5.612, 6.641, 6.629], [4.927, 7.888, 9.524], [1.814, 9.082, 11.568], [5.364, 5.053, 6.59], [9.392, 4.088, 11.519], [2.492, 2.548, 11.634], [6.166, 9.104, 7.454], [8.04, 3.655, 6.919], [1.584, 3.881, 11.371], [0.259, 5.154, 9.509], [8.6, 8.296, 9.208], [9.86, 1.13, 7.903], [8.337, 0.105, 16.066], [3.203, 2.093, 10.209], [0.359, 2.556, 9.622], [2.357, 2.89, 5.396], [7.516, 0.699, 12.058], [8.364, 10.0, 11.5], [6.804, 4.389, 6.108], [0.146, 3.858, 10.594], [1.598, 4.3, 7.405], [0.871, 6.732, 12.043], [5.981, 8.136, 6.146], [4.651, 0.701, 11.718], [1.528, 5.65, 5.195], [4.676, 1.373, 10.285], [9.491, 1.085, 6.316], [6.1, 3.868, 9.166], [8.904, 10.156, 5.864], [3.611, 9.394, 7.642], [0.962, 7.053, 5.876], [3.502, 3.097, 12.754], [9.955, 10.314, 11.787], [8.152, 9.724, 9.862], [1.078, 0.027, 9.687], [5.836, 6.922, 11.91], [4.892, 0.476, 13.285], [1.658, 7.902, 12.748], [8.875, 8.168, 7.59], [4.966, 9.235, 8.533], [0.256, 5.11, 7.909], [3.222, 7.434, 13.02], [1.521, 5.746, 16.293], [3.306, 9.262, 6.042], [0.962, 10.462, 11.324], [5.03, 0.166, 9.27], [8.444, 2.309, 6.096], [2.667, 6.579, 23.743], [7.555, 9.317, 15.305], [2.663, 1.33, 23.746], [4.626, 4.941, 14.312], [6.165, 9.02, 23.802], [9.53, 8.072, 19.767], [4.412, 1.37, 21.792], [2.513, 7.931, 19.791], [9.666, 5.208, 22.272], [4.416, 2.623, 23.376], [0.916, 7.872, 23.373], [2.292, 4.058, 18.528], [7.914, 7.872, 23.373], [1.02, 9.947, 18.262], [0.66, 6.937, 19.742], [8.956, 6.942, 17.542], [7.914, 1.372, 21.791], [0.916, 2.622, 23.374], [0.861, 0.942, 19.622], [2.666, 9.02, 23.805], [2.224, 4.256, 16.454], [0.917, 4.093, 21.985], [0.911, 1.371, 21.79], [2.666, 3.771, 23.803], [9.664, 6.576, 23.744], [7.913, 6.622, 21.789], [5.64, 1.768, 13.942], [4.661, 5.893, 16.203], [6.164, 6.579, 23.743], [9.666, 3.768, 23.797], [2.76, 0.255, 20.066], [2.668, 10.458, 22.277], [3.039, 9.368, 18.36], [6.165, 1.33, 23.746], [6.165, 5.208, 22.272], [5.149, 7.689, 15.181], [9.811, 5.477, 20.157], [8.091, 6.343, 19.359], [4.783, 1.254, 19.613], [7.915, 9.345, 21.986], [6.165, 10.459, 22.276], [9.666, 9.016, 23.797], [6.166, 3.77, 23.8], [8.003, 9.622, 19.582], [4.413, 6.62, 21.786], [6.445, 6.252, 16.918], [6.253, 10.414, 20.226], [5.409, 3.834, 16.413], [3.734, 2.789, 18.814], [4.415, 4.093, 21.986], [4.415, 7.87, 23.374], [4.142, 5.262, 18.137], [4.321, 7.796, 18.009], [7.916, 2.623, 23.374], [5.992, 4.072, 18.389], [6.885, 8.119, 13.863], [4.415, 9.343, 21.987], [2.578, 5.338, 20.15], [3.497, 8.791, 14.675], [4.195, 6.624, 19.638], [9.667, 10.458, 22.274], [0.919, 9.344, 21.987], [2.666, 5.208, 22.273], [7.915, 4.095, 21.984], [6.306, 2.407, 19.261], [5.357, 9.443, 13.435], [0.887, 2.71, 18.856], [2.606, 9.345, 16.367], [9.933, 10.414, 15.77], [9.666, 1.326, 23.746], [0.914, 6.619, 21.789], [4.6, 0.037, 18.046], [0.418, 8.743, 16.361], [7.989, 10.19, 17.656], [4.067, 2.787, 15.043], [7.85, 2.239, 13.496], [7.926, 6.463, 14.134], [9.139, 6.395, 12.061], [7.435, 7.213, 9.604], [8.496, 5.451, 16.155], [1.254, 6.043, 17.931], [6.894, 7.988, 19.293], [6.016, 5.482, 20.01], [1.576, 1.267, 12.05], [7.95, 1.535, 15.54], [4.058, 5.474, 12.424], [3.516, 0.298, 14.164], [6.024, 5.212, 10.105], [6.258, 8.58, 17.189], [1.35, 7.441, 9.829]]}, "structure_after_r2SCAN": {"cell_angstrom": [10.5, 10.5, 29.0], "elements": "O O O O Si O O Si O O O Si O O Si O O Si O O O O O O O O O O Si O Si O Si O O Si O Si O O O O Si O Si O O Si O O Si Si Si O O Si O O O O O Si Si O Si Si O Si Si Si O O O O O O O O O O Hf Hf Hf Hf Hf O Hf O O Hf Hf O O O O O O O O Hf O O O Hf Hf O Hf O O Hf Hf O Hf O O Hf O O O O O O Hf O O Hf Hf Hf O O Hf Hf Hf O Hf O O O O O O O O O Bi O Bi Ca O Ca O Bi O O O O O Bi O O Ca Ca", "tags": "010000101011000010001100101101100111011101101010101010001111111000110110212121212221211122121222221122121221111222212111122112112111222211111221111111111111111111", "positions_angstrom": [[1.927, 1.31, 7.591], [1.805, 8.675, 14.203], [3.949, 4.829, 5.82], [0.362, 1.265, 5.47], [1.901, 1.433, 5.958], [4.692, 8.739, 5.336], [8.618, 4.593, 18.153], [2.369, 4.428, 5.95], [0.855, 5.791, 15.458], [0.579, 6.617, 7.394], [3.357, 6.724, 15.71], [6.146, 6.898, 10.291], [9.398, 4.539, 7.171], [5.057, 4.369, 8.02], [8.849, 8.543, 6.015], [2.846, 0.21, 5.444], [10.01, 7.742, 9.95], [0.757, 1.27, 8.707], [10.086, 7.746, 5.294], [2.122, 8.178, 5.815], [10.442, 0.187, 20.153], [8.293, 8.588, 12.16], [7.41, 8.107, 5.383], [7.438, 3.297, 8.396], [5.736, 2.65, 10.097], [5.612, 6.641, 6.629], [4.983, 7.892, 9.528], [1.996, 9.136, 11.584], [5.364, 5.053, 6.59], [9.544, 4.038, 11.583], [2.64, 2.571, 11.679], [6.166, 9.104, 7.454], [8.04, 3.655, 6.919], [1.722, 3.88, 11.327], [0.291, 5.132, 9.515], [8.73, 8.302, 9.21], [9.86, 1.13, 7.903], [8.984, 0.104, 16.019], [3.302, 2.061, 10.248], [0.396, 2.557, 9.61], [2.357, 2.89, 5.396], [7.692, 0.738, 11.969], [8.544, 10.032, 11.44], [6.804, 4.389, 6.108], [0.265, 3.835, 10.606], [1.598, 4.3, 7.405], [1.136, 6.801, 12.08], [5.981, 8.136, 6.146], [4.869, 0.663, 11.702], [1.528, 5.65, 5.195], [4.775, 1.364, 10.296], [9.491, 1.085, 6.316], [6.118, 3.885, 9.162], [8.904, 10.156, 5.864], [3.611, 9.394, 7.642], [0.962, 7.053, 5.876], [3.658, 3.122, 12.779], [10.115, 10.348, 11.813], [8.372, 9.769, 9.803], [1.149, 0.053, 9.696], [6.028, 6.901, 11.898], [5.301, 0.497, 13.24], [1.968, 7.956, 12.788], [8.875, 8.168, 7.59], [4.966, 9.235, 8.533], [0.256, 5.11, 7.909], [3.548, 7.491, 12.93], [2.192, 5.736, 16.295], [3.306, 9.262, 6.042], [1.118, 10.496, 11.343], [5.065, 0.178, 9.233], [8.444, 2.309, 6.096], [3.522, 6.549, 23.714], [8.19, 9.311, 15.268], [3.518, 1.3, 23.717], [5.062, 4.912, 14.252], [7.02, 8.989, 23.772], [10.359, 8.036, 19.634], [5.267, 1.339, 21.762], [3.344, 7.932, 19.768], [10.521, 5.178, 22.242], [5.271, 2.592, 23.346], [1.772, 7.841, 23.344], [3.114, 4.067, 18.536], [8.769, 7.842, 23.344], [1.801, 9.994, 18.25], [1.499, 6.933, 19.751], [9.584, 6.96, 17.405], [8.77, 1.342, 21.762], [1.771, 2.591, 23.345], [1.68, 0.959, 19.629], [3.521, 8.99, 23.776], [2.994, 4.287, 16.456], [1.772, 4.063, 21.956], [1.766, 1.341, 21.76], [3.521, 3.741, 23.774], [10.519, 6.546, 23.714], [8.768, 6.592, 21.759], [6.041, 1.831, 13.82], [5.29, 5.889, 16.153], [7.019, 6.548, 23.714], [10.521, 3.737, 23.767], [3.588, 0.25, 20.026], [3.523, 10.428, 22.247], [3.818, 9.364, 18.325], [7.02, 1.299, 23.717], [7.02, 5.178, 22.243], [5.68, 7.683, 15.093], [10.632, 5.464, 20.104], [8.906, 6.291, 19.281], [5.627, 1.222, 19.575], [8.77, 9.315, 21.956], [7.02, 10.428, 22.246], [10.521, 8.986, 23.768], [7.021, 3.74, 23.771], [8.822, 9.587, 19.554], [5.268, 6.589, 21.757], [7.112, 6.256, 16.709], [7.08, 10.388, 20.187], [6.033, 3.821, 16.32], [4.594, 2.834, 18.842], [5.27, 4.063, 21.957], [5.27, 7.84, 23.344], [4.919, 5.279, 18.108], [5.083, 7.778, 17.952], [8.771, 2.592, 23.345], [6.725, 4.016, 18.299], [7.358, 8.15, 13.905], [5.27, 9.313, 21.958], [3.421, 5.343, 20.127], [4.002, 8.782, 14.621], [5.049, 6.63, 19.61], [10.522, 10.428, 22.244], [1.774, 9.314, 21.958], [3.521, 5.178, 22.244], [8.77, 4.064, 21.955], [7.147, 2.352, 19.123], [5.837, 9.49, 13.424], [1.724, 2.718, 18.848], [3.272, 9.302, 16.369], [10.585, 10.444, 15.758], [10.521, 1.296, 23.717], [1.77, 6.589, 21.76], [5.387, 0.017, 18.004], [1.039, 8.79, 16.467], [8.717, 10.165, 17.619], [4.554, 2.808, 15.066], [8.264, 2.253, 13.421], [8.447, 6.516, 14.012], [9.394, 6.41, 11.963], [7.529, 7.268, 9.595], [9.124, 5.454, 16.037], [1.993, 6.031, 17.931], [7.688, 7.935, 19.283], [6.844, 5.424, 19.936], [1.704, 1.301, 12.09], [8.497, 1.485, 15.442], [4.309, 5.476, 12.441], [3.954, 0.295, 14.157], [6.107, 5.252, 10.044], [7.009, 8.545, 17.189], [1.538, 7.448, 9.9]]}, "run_times": ["melt and quench of 2 cells with the learned potential PET-MAD, 64 runs (162 atoms): 3,067 to 6,773 s each on 4 vCPUs (AMD EPYC, Intel Xeon).", "r²SCAN relaxation, 128 runs (162 atoms): 112 to 903 s each on 16 vCPUs (AMD EPYC, Intel Xeon).", "HSE06 single point, 4 runs (162 atoms): 463 to 796 s each on 16 vCPUs (AMD EPYC)."]}